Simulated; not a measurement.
{"formula": "GaCrSnO6", "space_group": "P4_2nm", "property": "surface energy and band edges", "of": {"face": "(1 0 1)", "terminations": ["O, with SnO at 0.20 Å beneath it as cut", "O, with Cr at 0.10 Å beneath it as cut"]}, "method": {"name": "r²SCAN on a slab", "program": "dft"}, "notes": ["The cut breaks 8.7 Cr–O (1.85 to 1.88 Å) and 8.7 Sn–O (2.03 to 2.06 Å) bonds per nm², for the two new faces together.", "The slab's two sides differ, so its energy and stress are their means, and any pair of numbers is in the order of the terminations.", "The slab is bare and stoichiometric. A learned potential (PET-OMat) chose its cut.", "The values leave out spin–orbit coupling.", "The remaining notes are on the crystal's structure and ground state.", "r²SCAN can choose the wrong magnetic order, or give one to a crystal that really has none."], "caution": "Some of these results are doubtful; see the notes after them.", "values": {"mean_surface_energy_J_per_m2": null, "ionisation_energy_eV": null, "electron_affinity_eV": null}, "structure": {"cell": {"a": 4.545, "c": 9.065}, "sites": [["Ga", "2a", 0, 0, 0], ["Cr", "2a", 0, 0, 0.3329], ["Sn", "2a", 0, 0, 0.6664], ["O", "4c", 0.185, 0.185, 0.1729], ["O", "4c", 0.1961, 0.1961, 0.4871], ["O", "4c", 0.2122, 0.2122, 0.8377]], "relaxed_in": "r²SCAN", "starting_structure": "a calculated one from the Alexandria database", "slab": {"atoms": 90, "thickness_A": 20.3, "surface_cell": {"a": 4.54, "b": 10.14, "gamma": 90.0}}}, "ground_state": {"method": "r²SCAN", "program": "dft", "energy_above_hull_meV_per_atom": 123, "magnetic_order": "antiferromagnetic"}, "notes_on_the_results": {"notes": ["As cut, the slab has an electric field inside, from a polar cut or from charge that passes between its sides, and it wasn't relaxed. Another termination of this face needn't have one. Such a field tilts a slab's levels, and makes its energy depend on its thickness. So its figures are unreliable, and none is given as a value.", "In r²SCAN+U (U = 1 eV on Cr) the crystal is a metal. Here it's relaxed and cut without the U, which our slabs keep only for closed shells, or for magnets with a clear gap. The slab's d or f electrons may still have settled in other orbitals than the crystal's, which isn't checked directly.", "The remaining notes are on the crystal's structure and ground state.", "Without a U, the gap in r²SCAN of a compound with moments on an open d shell can be several times too narrow."], "on_the_method": {"known_error": "None applies, since it gives no value."}}, "run_times": {"this_property": ["The learned potential PET-OMat, first guess at the structure, which DFT may not use (18 atoms): 7 s on 4 vCPUs (AMD EPYC).", "The learned potential PET-OMat, screening and relaxations of candidate slabs, 4 runs: from 95 s (at most 96 atoms, 1 face) to 4.2 min (at most 96 atoms, 10 faces) on 16 vCPUs (AMD EPYC), summing to 11 min.", "r²SCAN relaxation in a fixed cell, 9 runs (spin-polarised, cell with vacuum): from 2.0 min (54 atoms, 15 k-points, 9 steps) to 10 min (90 atoms, 32 k-points, 8 steps) on 16 vCPUs (AMD EPYC), summing to 46 min.", "r²SCAN single point, 17 runs (spin-polarised): from 30 s (18 atoms, 189 k-points) to 14 min (90 atoms, 72 k-points, cell with vacuum) on 16 vCPUs, summing to 80 min.", "HSE06 single point with band energies (18 atoms, 75 k-points, bands at 6 k-points, spin-polarised): 65 s on 16 vCPUs (AMD EPYC).", "r²SCAN single point with band energies, 2 runs (18 atoms, bands at 1 k-point, spin-polarised): 20 s (75 k-points) and 29 s (128 k-points) on 4 vCPUs (AMD EPYC).", "HSE06 single point, 3 runs (spin-polarised, cell with vacuum): from 7.1 min (54 atoms, 10 k-points) to 31 min (72 atoms, 12 k-points) on 16 vCPUs (AMD EPYC), summing to 47 min.", "Together these used 50 vCPU-hours.", "These runs were for 4 cuts of its faces together."]}}